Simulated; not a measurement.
{"formula": "Zr3CBi", "space_group": "Cmcm", "property": "Bader charges", "method": {"name": "r²SCAN, with Bader's analysis of the density", "program": "our DFT code", "known_error": "In our tests on over 100 crystals, our DFT code's and VASP's mean charges of an element differed by 0.01 e in the median, and by about 0.3 e at most, in perchlorates, where our DFT code's match a calculation with all the electrons."}, "notes": ["A Bader charge is not an oxidation state: in a salt it's usually smaller, and in an alloy it also counts how the atoms share the space.", "Our own script averages the atoms' charges, and gives any maximum of the density on a bond between two like atoms of a non-metal or metalloid to those atoms.", "Electrons between the atoms, as in an electride, count as an atom's unless the density has a maximum there.", "The values leave out spin–orbit coupling."], "structure": {"cell": {"a": 3.588, "b": 12.021, "c": 9.047}, "sites": [["Zr", "4c", 0, 0.0451, 0.25], ["Zr", "8f", 0, 0.3803, 0.0463], ["C", "4a", 0, 0, 0], ["Bi", "4c", 0, 0.7464, 0.25]], "relaxed_in": "r²SCAN", "starting_structure": "a calculated one from the Open Quantum Materials Database"}, "values": {"mean_charges_e": {"Zr": 1.29, "C": -2.27, "Bi": -1.59}, "mean_basin_volumes_Å3": {"Zr": 16.5, "C": 15.7, "Bi": 32.5}}, "ground_state": {"method": "r²SCAN", "program": "our DFT code", "energy_above_hull_meV_per_atom": 0, "magnetic_order": "none"}, "run_times": {"this_property": ["Our DFT code, r²SCAN single point with Bader charges (10 atoms, 432 k-points): 28 s on 4 vCPUs (AMD EPYC)."]}}